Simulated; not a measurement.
{"about": "The threshold displacement energy is the least kinetic energy that one atom of a crystal has to be given for a defect to be left behind. It decides which ions and electrons damage the crystal in plasma etching, ion implantation and electron microscopy, and it depends strongly on the direction of the kick.", "case": "Ga, bonded to 4 N, in GaN (wurtzite structure), kicked in one direction (random direction 4, along [0.91 −0.22 −0.69 −1], 48° from pointing at a bonded neighbour)", "series": ["Displacing Ga, bonded to 4 N, in GaN (wurtzite structure), as the kick's direction (indexed in hexagonal axes) changes", "Displacing an atom A, bonded to 4 X, in crystals AX of the wurtzite structure, with the kick's direction fixed (random direction 4, along [0.91 −0.22 −0.69 −1], 48° from pointing at a bonded neighbour), as the crystal changes"], "method": "Born–Oppenheimer molecular dynamics in r²SCAN, in VASP (plane waves to 400 eV, the PAW files Ga_d_GW, N_GW_new, the Γ point alone, no spin, and Gaussian smearing of 0.1 eV), in a cell of 192 atoms at the lattice constants of r²SCAN. One atom of the relaxed crystal is given the kick, and our own velocity Verlet integrator moves the atoms on VASP's forces. Friction on the half of the atoms that lie farthest from the kick stands in for the rest of the crystal. A trajectory ends once every atom is back on a site of its own element, though not necessarily its first one, or once the damage has stopped changing. What is left is then relaxed, and counts as damage if an atom is still out of place and the cell lies over 0.5 eV above the perfect one. The kick is raised in strides of 20%, or more while no atom gets far, and the first stride that leaves damage is halved. Where an atom first went over 1.8 bonds and came back, at under two thirds of the threshold, the kicks 9.5% on either side are tried too.", "limits": "The nuclei are classical and start at rest, with no thermal or zero-point motion, which would blur the threshold. The electrons stay in their lowest state without spin, so excited states and doping play no part. The cell as a whole is neutral, though a vacancy and an interstitial in it can take opposite charges. Damage counts as lasting if it's still there at the end, however small the barrier to its healing, so much of it may not survive at room temperature. A stronger kick doesn't always leave more damage, and a narrow window of damage can be missed between the kicks that were tried, or below them.", "tests_of_the_method": "The cell's size, the friction and the rules for ending a trajectory were tested without DFT, on 180 thresholds in eight classical models of Si, diamond, SiC, GaN, CdTe, quartz and MgO, against longer runs in cells of about 4,000 atoms with no friction, and with the damage relaxed in both. Of the thresholds for any damage, 60% were the same and 86% within 20%, but 8% differed by over a factor of 1.5, and those for a vacancy and an interstitial did about as well. In the same models a search in steps of 9.5% found a lower window of damage in a tenth of the cases, a median 30% lower. The PAW files' errors at short range are from two free atoms' energy in r²SCAN, in VASP at 400 eV, less that with all electrons, in PySCF. Of 24 relaxed vacancy–interstitial pairs that were drawn at random (in Al2O3, AlN, GaAs, Ge, MgO, Si3N4, SiC, SiGe, SiO2), and run for 0.5 ps at about 250 K, 24 lasted. ", "lab_check": "In tetrahedral semiconductors this method passed its check against measurements. It sets r²SCAN's least threshold for a vacancy and an interstitial, over 10 to 16 directions, against one study's least threshold for each atom, as measured by irradiation with electrons: Si in Si, 10.4 against 12.9 eV (−19%, Loferski and Rappaport, Phys. Rev. 111, 432 (1958)); Ge in Ge, 9.52 against 14.5 eV (−34%, Loferski and Rappaport, Phys. Rev. 111, 432 (1958)); C in diamond, 31.1 against 35 eV (−11%, Phys. Rev. B 14, 3690 (1976)); C in SiC (3C), 18 against 21 eV (−14%, Limoge, C. R. Physique 9, 370 (2008)); As in GaAs, 10.4 against 10 eV (+4%, Barry et al., IEEE Trans. Nucl. Sci. 37, 1726 (1990)); P in InP, 10.4 against 8 eV (+30%, Massarani and Bourgoin, Phys. Rev. B 34, 2470 (1986)); Ga in GaN, 23.7 against 19 eV (+25%, IEEE Trans. Nucl. Sci. (2002)). The median error is 19%, against a pass mark of 25%. Of the 13 pairs whose measured values differ by a factor of 1.5 or more, 11 are in the right order, against a mark of 80%, and the error in their log ratios is 32% of those ratios' size, against a mark of 50%. Our rule for an empty site was changed after InP's first results had been seen. That is 7 of the 14 atoms that were planned, and the rest were left out for their cost and their little use in chips. Indium in InP wasn't among them, as its two measurements disagree (3 to 4 eV, and 6.7), but our 10.4 eV is at least 55% over both, and with 6.7 the pairs' order would just miss its mark. Our damage may be among any element and has to last only a picosecond or less, whereas a measurement is put down to one element, and sees only defects that last far longer.", "crystal_in_r²SCAN": {"name": "GaN (wurtzite structure)", "axes_in_which_directions_are_indexed_Å": {"a": [3.188, 0.0, 0.0], "b": [-1.594, 2.761, 0.0], "c": [0.0, 0.0, 5.192]}, "volume_per_atom_Å³": 11.42, "masses_Da": {"Ga": 69.72, "N": 14.01}, "shortest_distance_between_the_supercell's_images_Å": 14.1, "the_struck_atom's_bonds_Å": {"N": [1.95, 1.95, 1.95, 1.96]}, "the_struck_atom's_Bader_charge": 1.6, "mean_Bader_charges": {"Ga": 1.6, "N": -1.6}}, "direction": {"name": "random direction 4, along [0.91 −0.22 −0.69 −1], 48° from pointing at a bonded neighbour", "unit_vector": [0.633, 0.189, -0.751], "atoms_near_its_line": [{"element": "N", "ahead_Å": 0.83, "aside_Å": 1.77}, {"element": "N", "ahead_Å": 1.31, "aside_Å": 1.44}, {"element": "Ga", "ahead_Å": 2.78, "aside_Å": 1.54}, {"element": "Ga", "ahead_Å": 4.31, "aside_Å": 1.29}, {"element": "N", "ahead_Å": 4.45, "aside_Å": 0.93}]}, "threshold_displacement_energy_in_r²SCAN": {"for_any_lasting_damage": {"eV": 28.4, "between_eV": [27.1, 29.7]}, "for_a_vacancy_and_an_interstitial": {"eV": 28.4, "between_eV": [27.1, 29.7]}, "about": "Each is the middle of the two kicks that it lies between. The second needs an empty site: one that is left over when as many sites as possible are each given an atom of their own, within 0.8 of their shortest bond, or 0.65 for an atom of another element that has a nearer site. The second is usually sought up to three times the first, or 153 eV. The first also counts switched bonds and swapped atoms, if they cost over 0.5 eV. Either counts damage among any of the crystal's elements, and not only the struck one."}, "kicks_tried_in_r²SCAN": [{"kick_eV": 11.9, "outcome": "no damage: the crystal healed", "farthest_move_of_the_struck_atom_Å": 1.96, "most_kinetic_energy_of_another_atom_eV": 1.3, "fs": 206, "steps": 64, "drift_in_energy_as_percent_of_the_kick": 0.8}, {"kick_eV": 14.3, "outcome": "no damage: the crystal healed", "farthest_move_of_the_struck_atom_Å": 2.31, "most_kinetic_energy_of_another_atom_eV": 1.7, "fs": 223, "steps": 72, "drift_in_energy_as_percent_of_the_kick": 0.4}, {"kick_eV": 17.2, "outcome": "no damage: the crystal healed", "farthest_move_of_the_struck_atom_Å": 2.65, "most_kinetic_energy_of_another_atom_eV": 1.9, "fs": 226, "steps": 75, "drift_in_energy_as_percent_of_the_kick": 0.6}, {"kick_eV": 20.6, "outcome": "no damage: the crystal healed", "farthest_move_of_the_struck_atom_Å": 2.94, "most_kinetic_energy_of_another_atom_eV": 2.1, "fs": 310, "steps": 106, "drift_in_energy_as_percent_of_the_kick": 0.8}, {"kick_eV": 24.8, "outcome": "no damage: the crystal healed", "farthest_move_of_the_struck_atom_Å": 3.18, "most_kinetic_energy_of_another_atom_eV": 2.9, "fs": 262, "steps": 97, "drift_in_energy_as_percent_of_the_kick": 0.3}, {"kick_eV": 27.1, "outcome": "no damage: the crystal healed", "farthest_move_of_the_struck_atom_Å": 3.29, "most_kinetic_energy_of_another_atom_eV": 3.8, "fs": 290, "steps": 105, "drift_in_energy_as_percent_of_the_kick": -0.2}, {"kick_eV": 29.7, "outcome": "damage (empty sites: 1 Ga; atoms between sites or sharing one: 1 Ga)", "farthest_move_of_the_struck_atom_Å": 4.59, "most_kinetic_energy_of_another_atom_eV": 4.8, "stored_energy_eV": 11.36, "fs": 733, "steps": 233, "drift_in_energy_as_percent_of_the_kick": 0.3}], "course_of_the_weakest_damaging_kick_in_r²SCAN": {"kick_eV": 29.7, "columns": ["fs", "the struck atom's distance from its site, Å", "its kinetic energy, eV", "the cell's potential energy, eV"], "rows": [[6.21, 0.55, 27.13, 2.45], [8.72, 0.77, 25.24, 3.95], [11.3, 0.98, 23.39, 5.14], [18.16, 1.5, 19.12, 8.53], [25.73, 2.02, 14.7, 11.91], [38.07, 2.73, 10.11, 13.86], [59.61, 3.37, 0.82, 18.98], [87.02, 3.43, 0.41, 22.71], [129.04, 3.5, 0.1, 21.33], [195.19, 3.49, 0.11, 19.67], [291.45, 3.96, 0.09, 18.06], [433.42, 4.56, 0.04, 17.18], [652.6, 4.03, 0.02, 15.46]], "highest_potential_energy": {"eV": 23.09, "as_percent_of_the_kick": 78, "fs": 97.5, "the_struck_atom's_distance_from_its_site_Å": 3.44}, "most_kinetic_energy_of_another_atom": {"element": "Ga", "eV": 4.82, "fs": 56.5}, "closest_approaches_Å": {"Ga–Ga": 1.79, "Ga–N": 1.61, "N–N": 2.45}, "error_of_the_PAW_files_for_two_free_atoms_that_close_as_percent_of_the_kick": {"Ga–Ga": 0.9, "Ga–N": 0.3}}, "what_it_leaves_in_r²SCAN": {"kick_eV": 29.7, "the_struck_atom_ends": "between sites, 4.3 Å from its start", "empty_sites": [{"element": "Ga", "from_the_struck_atom's_site_Å": 0.0}], "atoms_out_of_place": 1, "those_atoms": [{"atom": "the struck Ga (number 0)", "moved_Å": 4.33, "nearest_site": "N", "from_that_site_Å": 1.95, "from_the_nearest_empty_site_or_its_periodic_image_Å": 4.33, "neighbours_Å": [["N", 1.89], ["N", 1.9], ["N", 1.91], ["Ga", 2.45], ["Ga", 2.46], ["Ga", 2.47], ["Ga", 2.53], ["Ga", 2.55]]}], "atoms_that_took_a_like_atom's_site": 0, "stored_energy_eV": 11.36, "stored_as_percent_of_the_kick": 38}, "energies_by_method": {"about": "Single points in VASP, without spin, on the r²SCAN structures from the kick of 29.7 eV, each less the perfect cell's energy in the same method. They show how far the methods agree on the energies behind the threshold, and aren't thresholds themselves.", "potential_energy_of_its_highest_frame": {"r²SCAN": {"eV": 23.09}, "PBEsol": {"eV": 21.52, "percent_over_r²SCAN": -6.8}, "RPBE": {"eV": 21.85, "percent_over_r²SCAN": -5.4}, "HSE06": {"eV": 23.36, "percent_over_r²SCAN": 1.2}, "with_other_settings": {"r²SCAN on four k-points": {"eV": 23.07, "percent_over_r²SCAN": -0.1}}, "the_methods_agree_on_its_sign": true}, "energy_stored_in_the_relaxed_damage": {"r²SCAN": {"eV": 11.36}, "PBEsol": {"eV": 10.7, "percent_over_r²SCAN": -5.8}, "RPBE": {"eV": 11.02, "percent_over_r²SCAN": -3.0}, "HSE06": {"eV": 11.37, "percent_over_r²SCAN": 0.1}, "with_other_settings": {"r²SCAN on four k-points": {"eV": 11.34, "percent_over_r²SCAN": -0.1}}, "the_methods_agree_on_its_sign": true}, "spin": "In r²SCAN, a start from parallel moments on the atoms around the damage finds no lower state with spin."}, "projectiles_from_r²SCAN's_threshold_for_any_damage": {"about": "The least energy with which each could hand a free atom of this element 28.4 eV, in one head-on collision. These aren't a real ion's thresholds: it loses energy on its way in and pushes on several atoms at once, but in a compound can hand on more by way of another element's atom.", "ions_eV": {"H": 505.0, "He": 138.0, "B": 61.1, "F": 42.2, "Ar": 30.7, "As": 28.4, "Xe": 31.3}, "electron_keV": 577.0}, "structures": {"about": "Lengths are in Å, positions are Cartesian, and atoms are counted from 0.", "primitive_cell": {"symbols": ["Ga", "Ga", "N", "N"], "cell": [[3.1878, 0.0, 0.0], [-1.5939, 2.7608, 0.0], [0.0, 0.0, 5.1916]], "positions": [[0.0, 1.8405, 0.0001], [1.5939, 0.9203, 2.5959], [0.0, 1.8405, 1.956], [1.5939, 0.9203, 4.5518]]}, "struck_atom_of_the_primitive_cell": 0, "supercell_in_primitive_vectors": [[3, 3, -2], [-3, -3, -2], [1, 5, 0]], "struck_atom_of_the_supercell": {"number": 0, "starts_at": [-3.187, -3.683, -10.383]}, "supercell_after_the_kick_of_29.7_eV": {"symbols": ["Ga", "Ga", "N", "N", "Ga", "Ga", "N", "N", "Ga", "Ga", "N", "N", "Ga", "Ga", "N", "N", "Ga", "Ga", "N", "N", "Ga", "Ga", "N", "N", "Ga", "Ga", "N", "N", "Ga", "Ga", "N", "N", "Ga", "Ga", "N", "N", "Ga", "Ga", "N", "N", "Ga", "Ga", "N", "N", "Ga", "Ga", "N", "N", "Ga", "Ga", "N", "N", "Ga", "Ga", "N", "N", "Ga", "Ga", "N", "N", "Ga", "Ga", "N", "N", "Ga", "Ga", "N", "N", "Ga", "Ga", "N", "N", "Ga", "Ga", "N", "N", "Ga", "Ga", "N", "N", "Ga", "Ga", "N", "N", "Ga", "Ga", "N", "N", "Ga", "Ga", "N", "N", "Ga", "Ga", "N", "N", "Ga", "Ga", "N", "N", "Ga", "Ga", "N", "N", "Ga", "Ga", "N", "N", "Ga", "Ga", "N", "N", "Ga", "Ga", "N", "N", "Ga", "Ga", "N", "N", "Ga", "Ga", "N", "N", "Ga", "Ga", "N", "N", "Ga", "Ga", "N", "N", "Ga", "Ga", "N", "N", "Ga", "Ga", "N", "N", "Ga", "Ga", "N", "N", "Ga", "Ga", "N", "N", "Ga", "Ga", "N", "N", "Ga", "Ga", "N", "N", "Ga", "Ga", "N", "N", "Ga", "Ga", "N", "N", "Ga", "Ga", "N", "N", "Ga", "Ga", "N", "N", "Ga", "Ga", "N", "N", "Ga", "Ga", "N", "N", "Ga", "Ga", "N", "N", "Ga", "Ga", "N", "N", "Ga", "Ga", "N", "N"], "cell": [[4.7818, 8.2823, -10.3832], [-4.7818, -8.2823, -10.3832], [-4.7818, 13.8038, 0.0]], "positions": [[-1.61, -2.78, -14.32], [-1.62, -4.58, -7.81], [-3.18, -3.68, -8.25], [-1.57, -4.61, -5.81], [-4.78, -0.92, -10.34], [-3.19, -1.89, -7.81], [-4.8, -0.91, -8.4], [-3.19, -1.81, -5.81], [-6.37, 1.85, -10.38], [-4.78, 0.91, -7.78], [-6.36, 1.85, -8.43], [-4.77, 0.92, -5.82], [-7.97, 4.61, -10.39], [-6.37, 3.68, -7.79], [-7.96, 4.6, -8.42], [-6.39, 3.68, -5.83], [-1.59, -0.76, -15.75], [0.17, -1.75, -12.85], [-1.57, -0.98, -13.67], [0.02, -1.83, -10.97], [-1.63, -0.95, -10.36], [-0.01, -1.85, -7.77], [-1.58, -0.92, -8.41], [0.0, -1.84, -5.82], [-1.6, -0.93, -5.18], [-0.01, -1.85, -2.59], [-1.59, -0.92, -3.22], [0.0, -1.85, -0.63], [-3.21, 1.88, -15.58], [-1.6, 0.94, -12.96], [-3.19, 1.81, -13.63], [-1.57, 0.91, -11.03], [-3.19, 1.81, -10.38], [-1.6, 0.9, -7.79], [-3.18, 1.83, -8.43], [-1.6, 0.91, -5.83], [-3.18, 1.83, -5.18], [-1.59, 0.92, -2.58], [-3.19, 1.84, -3.23], [-1.6, 0.9, -0.63], [-4.78, 4.58, -10.38], [-3.19, 3.66, -7.8], [-4.78, 4.59, -8.42], [-3.21, 3.67, -5.84], [-4.78, 4.61, -5.2], [-3.17, 3.68, -2.58], [-4.77, 4.6, -3.24], [-3.21, 3.7, -0.64], [-6.37, 7.37, -10.35], [-4.78, 6.44, -7.79], [-6.36, 7.34, -8.4], [-4.78, 6.43, -5.83], [0.01, 1.88, -15.58], [1.61, 0.96, -12.97], [-0.01, 1.82, -13.62], [1.6, 0.92, -11.02], [0.0, 1.84, -10.4], [1.59, 0.92, -7.79], [0.0, 1.82, -8.44], [1.6, 0.92, -5.84], [-0.02, 1.79, -5.2], [1.57, 0.88, -2.58], [0.01, 1.83, -3.27], [1.6, 0.91, -0.64], [0.03, 1.9, -0.02], [1.6, 0.94, 2.59], [0.01, 1.84, 1.94], [1.58, 0.92, 4.55], [-1.59, 4.6, -15.58], [0.0, 3.69, -13.0], [-1.61, 4.6, -13.61], [0.0, 3.68, -11.03], [-1.6, 4.6, -10.41], [-0.04, 3.66, -7.85], [-1.61, 4.6, -8.45], [-0.09, 3.63, -5.89], [-1.64, 4.61, -5.21], [-0.08, 3.64, -2.55], [-1.6, 4.62, -3.28], [-0.12, 3.62, -0.72], [-3.18, 7.33, -15.57], [-1.6, 6.45, -12.97], [-3.21, 7.37, -13.62], [-1.6, 6.45, -11.02], [-3.21, 7.36, -10.39], [-1.6, 6.45, -7.81], [-3.19, 7.37, -8.43], [-1.6, 6.44, -5.85], [-3.2, 7.36, -5.19], [-1.64, 6.44, -2.58], [-3.2, 7.37, -3.24], [-1.6, 6.45, -0.64], [-4.64, 10.07, -15.76], [-3.17, 9.19, -12.95], [-4.81, 10.18, -13.68], [-3.16, 9.22, -11.02], [-4.81, 10.1, -10.36], [-3.19, 9.21, -7.78], [-4.76, 10.12, -8.41], [-3.18, 9.2, -5.82], [-4.78, 10.12, -5.18], [-3.19, 9.2, -2.59], [-4.78, 10.12, -3.22], [-3.19, 9.2, -0.63], [1.6, 4.61, -15.65], [3.18, 3.7, -12.99], [1.59, 4.6, -13.64], [3.18, 3.68, -11.02], [1.58, 4.6, -10.4], [3.19, 3.68, -7.83], [1.58, 4.59, -8.42], [3.19, 3.71, -5.83], [1.45, 4.52, -5.37], [3.13, 3.47, -2.39], [1.63, 4.62, -3.29], [3.32, 3.59, -0.6], [0.0, 7.36, -15.57], [1.59, 6.44, -12.99], [-0.01, 7.37, -13.61], [1.59, 6.43, -11.02], [0.0, 7.37, -10.4], [1.59, 6.45, -7.83], [0.0, 7.36, -8.43], [1.61, 6.43, -5.83], [-0.02, 7.36, -5.19], [1.39, 6.49, -2.39], [-0.05, 7.37, -3.26], [1.57, 6.59, -0.6], [-1.56, 10.13, -15.57], [0.0, 9.2, -12.97], [-1.61, 10.13, -13.62], [0.01, 9.21, -11.02], [-1.58, 10.13, -10.37], [0.0, 9.21, -7.8], [-1.59, 10.12, -8.42], [0.0, 9.19, -5.84], [-1.59, 10.12, -5.18], [-0.02, 9.21, -2.57], [-1.6, 10.12, -3.23], [-0.02, 9.22, -0.63], [-3.17, 12.91, -15.58], [-1.55, 11.97, -12.96], [-3.13, 12.92, -13.62], [-1.6, 11.97, -11.02], [-3.17, 12.89, -10.34], [-1.59, 11.96, -7.78], [-3.18, 12.88, -8.4], [-1.59, 11.96, -5.82], [-3.19, 12.87, -5.19], [-1.59, 11.96, -2.59], [-3.19, 12.86, -3.23], [-1.6, 11.97, -0.64], [3.18, 7.37, -10.4], [4.79, 6.46, -7.84], [3.18, 7.37, -8.42], [4.77, 6.45, -5.84], [1.61, 10.15, -10.41], [3.19, 9.25, -7.86], [1.58, 10.13, -8.45], [3.18, 9.29, -5.89], [0.0, 12.89, -10.38], [1.61, 11.97, -7.81], [0.0, 12.88, -8.42], [1.58, 11.98, -5.84], [0.0, 12.89, -5.19], [1.6, 11.95, -2.59], [0.01, 12.87, -3.24], [1.6, 11.94, -0.64], [-1.59, 15.66, -15.58], [0.0, 14.72, -12.98], [-1.59, 15.65, -13.61], [-0.01, 14.73, -11.02], [-1.6, 15.65, -10.39], [0.01, 14.72, -7.79], [-1.59, 15.64, -8.42], [-0.01, 14.74, -5.83], [-1.6, 15.64, -5.19], [0.0, 14.69, -2.57], [-1.6, 15.58, -3.25], [0.01, 14.68, -0.63], [3.25, 12.88, -10.4], [4.83, 11.99, -7.84], [3.19, 12.88, -8.44], [4.76, 11.96, -5.82], [1.59, 15.63, -10.39], [3.2, 14.7, -7.79], [1.59, 15.63, -8.43], [3.19, 14.72, -5.82], [0.0, 18.4, -10.39], [1.63, 17.46, -7.85], [0.01, 18.4, -8.42], [1.68, 17.44, -5.88]]}}, "run_times": ["r²SCAN relaxation of the crystal's own cell in VASP (4 atoms): 282 s on 16 vCPUs (AMD EPYC).", "r²SCAN relaxation in VASP (192 atoms): 1,568 s on 32 vCPUs (AMD EPYC).", "a leg of a r²SCAN trajectory in VASP, 15 runs (192 atoms): 988 to 7,396 s each on 32 vCPUs (AMD EPYC, Intel Xeon).", "r²SCAN relaxation after a trajectory, in VASP (192 atoms): 2,990 s on 32 vCPUs (AMD EPYC).", "single points in VASP (r²SCAN, PBEsol, RPBE), 3 runs (192 atoms): 431 to 749 s each on 32 vCPUs (AMD EPYC, Intel Xeon).", "single point in VASP (r²SCAN), 4 runs (192 atoms): 510 to 1,964 s each on 32 vCPUs (AMD EPYC).", "single points in VASP (r²SCAN, HSE06), 3 runs (192 atoms): 3,927 to 5,262 s each on 32 vCPUs (AMD EPYC, Intel Xeon).", "r²SCAN single point in VASP, with Bader's charges by critic2 (192 atoms): 369 s on 32 vCPUs (AMD EPYC)."]}